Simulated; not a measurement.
{"formula": "Y2C2S", "space_group": "C2/c", "property": "relaxed structure and formation energy", "method": {"name": "r²SCAN", "program": "dft", "known_error": "On compounds other than oxides and halides in our tests, it missed measured formation enthalpies by 0.06 eV per atom and volumes by 1.6% on average. Its competing phases and elements may have used any of our builds. Put on one zero, their energies agreed within 0.13 meV per atom in nine of ten, but about one magnetic run in fifty ended in another state."}, "notes": ["A learned potential took the relaxation's first steps, and DFT finished it. No distortion of lower symmetry was looked for, except any that an order of spins or orbitals brings, so the crystal may be unstable against one.", "The hull is built from a list of measured and predicted phases of these elements, in the same method. Most of those were relaxed by a learned potential and then loosely by DFT, which in a few left the potential's cell as it was.", "In our tests the cohesive energies of 22 transition metals missed by 0.4 eV per atom on average, and a compound carries its elements' errors in proportion.", "The states at the Fermi level are averaged over about 0.1 eV.", "The formation energy is relative to hcp Y (ferromagnetic in r²SCAN, unlike the real metal; the moments lower that metal by about 40 meV per Y atom), graphite and orthorhombic S₈.", "Our list of phases has no other structure of this formula, so none was compared."], "structure": {"cell": {"a": 13.816, "b": 3.854, "c": 6.709, "beta": 105.19}, "sites": [["Y", "8f", 0.1339, 0.2175, 0.1576], ["C", "8f", 0.2182, 0.3403, 0.5369], ["S", "4e", 0, 0.7285, 0.25]], "relaxed_in": "r²SCAN", "before_relaxation": {"source": "a calculated one from the Alexandria database", "space_group": "C2/c", "cell": {"a": 13.849, "b": 3.859, "c": 6.737, "beta": 105.13}, "sites": [["Y", "8f", 0.134, 0.213, 0.1562], ["C", "8f", 0.2184, 0.3437, 0.5361], ["S", "4e", 0, 0.7253, 0.25]]}}, "values": {"formation_energy_eV_per_atom": -1.183, "energy_above_hull_meV_per_atom": 49, "cohesive_energy_eV_per_atom": 6.47, "band_gap_eV": 0.0, "states_at_fermi_level_per_eV_per_atom": 0.25, "unenhanced_sommerfeld_coefficient_mJ_per_K2_per_mol_of_atoms": 0.58, "density_g_per_cm3": 4.51, "volume_Å3_per_atom": 17.24, "magnetic_order": "none", "dimensions_of_bonding": 3, "is_polar": false, "nearest_neighbours_Å": {"C–C": 1.32, "Y–C": 2.33, "Y–S": 2.82}, "neighbours": {"Y": "4 C at 2.33 to 2.67 Å and 3 S (1 at 2.82 and 2 at 2.88 Å) [1 more C at 3.06 Å]", "C": "1 C at 1.32 Å and 4 Y at 2.33 to 2.67 Å", "S": "6 Y (2 at 2.82 and 4 at 2.88 Å)"}, "shortest_distances_of_other_pairs_Å": {"Y–Y": 3.67}, "lowest_mixture_of_other_formulas": [{"formula": "Y2CS", "space_group": "R-3m", "share_of_atoms": 0.8, "formation_energy_eV_per_atom": -1.54, "structure_is_from": "Alexandria"}, {"formula": "C", "share_of_atoms": 0.2}], "energy_above_that_mixture_meV_per_atom": 49}, "notes_on_the_results": {"notes": ["Through its 4 C and 3 S, Y shares edges with 12 Y, and corners with 3 Y.", "No lower state came from starting with parallel spins.", "It has no gap, as the valence and conduction bands overlap, by at least 0.67 eV."]}, "run_times": {"relaxation_and_ground_state": ["The learned potential PET-MAD, first guess at the structure, which DFT may not use (10 atoms): 14 s on 4 vCPUs (AMD EPYC).", "r²SCAN single point, 2 runs (10 atoms): 16 s (225 k-points, light settings) and 20 s (72 k-points, spin-polarised) on 4 vCPUs (Intel Xeon).", "r²SCAN single point, 3 runs (10 atoms): from 6 s to 14 s (both of those: 225 k-points, spin-polarised, light settings) on 16 vCPUs, summing to 29 s.", "r²SCAN relaxation (10 atoms, 240 k-points, 8 steps): 15 s on 16 vCPUs (Intel Xeon).", "r²SCAN single point with band energies, 3 runs (10 atoms, 240 k-points): from 10 s (bands at 348 k-points) to 22 s (bands at 64 k-points) on 16 vCPUs (Intel Xeon), summing to 53 s.", "r²SCAN single point with band energies (10 atoms, 240 k-points, bands at 11 k-points): 26 s on 4 vCPUs (Intel Xeon).", "Together these used 31 vCPU-minutes."]}}